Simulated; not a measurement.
{"formula": "HfTiC", "space_group": "C2/m", "property": "optical response and colour of a metal", "method": {"name": "r²SCAN", "program": "dft", "known_error": "In our tests on 21 metals, its reflectance near 633 nm missed the measured one by 4 percentage points in the median, but by 19 to 28 in copper, TiN and AuAl₂, and in an earlier test by 38 in VN."}, "notes": ["The spectrum is that of independent particles, without local fields or spin–orbit coupling. The free electrons' damping isn't calculated, but taken as 0.1 eV. The transitions between bands are smeared by 0.1 eV, and their lifetimes, which would smooth peaks and dips, are left out.", "A reflectance is a flat surface's at normal incidence, and the colour is that of its mirror reflection in daylight. They and ε are means over polarisations. The film is free-standing and has that mean ε, and the sunlight is AM1.5G. The sphere is far smaller than the wavelength, and a value for a range is a mean over photon energy. The dip is the lowest clear local minimum from 390 to 750 nm, and its place is only rough.", "The lowest plasmon is taken as the first energy at which ε₁ rises through zero with an ε₂ under 2, or under 5 if that zero is sharp. The strongest peak of energy loss can lie far higher. Over 8 eV ε₁ often grazes zero, so the plasmon can be many eV wide, and another zero could have counted. Its energy hasn't been tested against measurement."], "values": {"unscreened_plasma_energy_of_free_electrons_eV": 3.24, "least_unscreened_plasma_energy_over_polarisations_eV": 2.47, "polarisation_of_plasmon_and_onset": "in the direction in which the crystal conducts best", "lowest_plasmon_eV": 17.87, "interband_onset_eV": null, "reflectance_percent": {"450 nm": 37, "550 nm": 44, "633 nm": 49, "650 nm": 49}, "permittivity_at_633_nm": {"ε1": -0.32, "ε2": 15}, "dip_in_reflectance": {"wavelength_nm": 390, "reflectance_percent": 35}, "interband_ε2": {"0.5 eV": 46, "0.75 eV": 36, "1 eV": 26, "1.25 eV": 20, "1.5 eV": 20, "2 eV": 15, "3 eV": 9.6, "5 eV": 9.6}, "plasmonic_quality_−ε1/ε2_at_633_nm": 0.02, "colour_CIELAB": {"L*": 73, "a*": 1, "b*": 8, "C*": 8}, "sunlight_absorbed_by_an_opaque_piece_percent": 49, "daylight_through_a_10_nm_film_percent": 35, "width_of_hyperbolic_range_eV": 0.0, "absorption_of_a_small_sphere_in_water_um2_per_um3": {"400 to 700 nm": 18, "700 to 1350 nm": 6.7}, "mean_interband_ε2_from_800_to_2500_nm": 28}, "structure": {"cell": {"a": 10.294, "b": 3.173, "c": 5.544, "beta": 97.59}, "sites": [["Hf", "4i", 0.1225, 0, 0.3622], ["Ti", "4i", 0.3903, 0, 0.1382], ["C", "2a", 0, 0, 0], ["C", "2d", 0, 0.5, 0.5]], "relaxed_in": "r²SCAN", "starting_structure": "a calculated one from the Alexandria database"}, "ground_state": {"method": "r²SCAN", "program": "dft", "energy_above_hull_meV_per_atom": 72, "magnetic_order": "none"}, "notes_on_the_results": {"notes": ["The free electrons' plasma energy is 3.24 eV (3.6 nearly perpendicular to the ab plane, 3.5 along b and 2.5 at 4° from a). The plasmon is given for light polarised in the direction in which the crystal conducts best. That polarisation's ε₁ first rises through zero at 1.91 eV, but with an ε₂ of 11 that is too damped to count as a plasmon. The lowest zero that is sharp, or has little loss, is the plasmon at 17.87 eV.", "For light polarised in the direction in which the crystal conducts best, the ε₂ of the transitions between bands is already over 1 at 0.3 eV, the lowest energy that is looked at, so no onset is given. A clear window, in which it stays under 1 just above the plasmon, is looked for only where the plasmon lies under 5 eV.", "At 633 nm, by axis, ε is −2.9 + 21i perpendicular to the bc plane, 0.65 + 11i along c and 1.3 + 14i along b. Depending on the polarisation, the reflectance runs from 42 to 57%, a contrast of 15 points.", "The absorption of a small sphere of it in water has no strong, clear peak between 0.5 and 5 eV, but rises to 46 μm² per μm³ by 5 eV. The sphere's plasmon needs ε₁ near −3.5 and a small ε₂.", "From 0.53 eV to 2.69 eV, ε₁ is negative for one polarisation and positive for another, and that is the widest of several such stretches. But to count as hyperbolic it has to be larger in size than ε₂ in both, and no such range is 0.05 eV wide. Within that stretch it comes nearest at 0.88 eV, where ε is −18 + 31i along b and 16 + 26i perpendicular to the bc plane."]}, "run_times": {"this_property": ["r²SCAN single point with independent-particle optics (6 atoms, 648 k-points, 48 empty bands): 55 min on 4 vCPUs (AMD EPYC)."]}}